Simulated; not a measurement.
{"formula": "CaSnO3", "space_group": "Cmcm", "property": "Seebeck coefficient against doping and temperature", "of": {"carriers": "holes"}, "method": {"name": "Boltzmann equation at a constant relaxation time, on r²SCAN's bands with spin–orbit coupling", "program": "The DFT code and BoltzTraP2 26.3.1", "known_error": "In our only tests with gaps over 1 eV in r²SCAN, on three oxides and TiCoSb, whose gaps reach 2.2 eV, it fell short of all 14 measured coefficients, typically by a third."}, "notes": ["BoltzTraP2 interpolated the bands from 247 k-points that symmetry leaves distinct, and misses further points near the edges by about 2 meV.", "Each mass is that of one parabolic band with as many holes and the same conductivity or Seebeck coefficient.", "The values without an axis are for grains of all orientations side by side.", "While one sign of carrier conducts, the coefficient depends on how the relaxation time changes with energy, and not on its length. The second set of values has scattering in proportion to the density of states, which in doped crystals missed measurements by more, nearly always falling short, and sometimes had the wrong sign.", "Doping only moves the Fermi level in the static crystal's bands, which is crude at 10²¹ per cm³. Phonon drag and polarons are left out, and whether the crystal can be so doped or so heated isn't calculated.", "The remaining notes are on the crystal's structure and ground state.", "The gap in r²SCAN is typically 20 to 30% too narrow, by our tests."], "caution": "Some of these results are doubtful; see the notes after them.", "values": {"net_doping_per_cm3": [1e+18, 1e+19, 1e+20, 1e+21], "seebeck_coefficient_microvolt_per_K": {"300 K": [787, 589, 393, 207], "600 K": [862, 664, 466, 268], "900 K": [894, 696, 498, 299]}, "seebeck_coefficient_with_scattering_by_density_of_states_microvolt_per_K": {"300 K": [692, 494, 301, 141], "600 K": [815, 617, 419, 230], "900 K": [867, 668, 470, 275]}, "seebeck_coefficient_by_axis_microvolt_per_K": {"a": {"300 K": [795, 597, 399, 204], "600 K": [859, 660, 462, 265], "900 K": [897, 699, 500, 303]}, "b": {"300 K": [786, 587, 390, 198], "600 K": [849, 651, 452, 255], "900 K": [887, 689, 490, 293]}, "c": {"300 K": [785, 587, 391, 211], "600 K": [866, 668, 470, 273], "900 K": [895, 697, 498, 300]}}, "conductivity_over_relaxation_time_1e18_per_ohm_m_s": {"300 K": [0.0083, 0.083, 0.82, 7.8], "600 K": [0.0066, 0.066, 0.66, 6.4], "900 K": [0.0055, 0.055, 0.55, 5.4]}, "conductivity_over_relaxation_time_by_axis_1e18_per_ohm_m_s": {"a": {"300 K": [0.0055, 0.055, 0.55, 5.4], "600 K": [0.0044, 0.044, 0.44, 4.2], "900 K": [0.0036, 0.036, 0.36, 3.5]}, "b": {"300 K": [0.0042, 0.042, 0.41, 4.0], "600 K": [0.0031, 0.031, 0.31, 3.0], "900 K": [0.0025, 0.025, 0.24, 2.4]}, "c": {"300 K": [0.015, 0.15, 1.5, 14], "600 K": [0.012, 0.12, 1.2, 12], "900 K": [0.011, 0.11, 1.1, 10]}}, "fermi_level_below_the_valence_band_top_eV": {"300 K": [-0.17, -0.11, -0.05, 0.02], "600 K": [-0.4, -0.28, -0.16, -0.03], "900 K": [-0.65, -0.47, -0.29, -0.11]}, "conductivity_mass_in_electron_masses": {"300 K": [3.4, 3.4, 3.4, 3.6], "600 K": [4.2, 4.2, 4.3, 4.4], "900 K": [5.1, 5.1, 5.1, 5.2]}, "seebeck_mass_in_electron_masses": {"300 K": [9.7, 9.8, 9.8, 10], "600 K": [8.7, 8.7, 8.7, 8.5], "900 K": [7.4, 7.4, 7.4, 7.3]}, "highest_power_factor_over_relaxation_time_1e10_W_per_m_K2_s": {"300 K": 33, "600 K": 46, "900 K": 48}, "doping_at_that_power_factor_per_cm3": {"300 K": 1e+21, "600 K": 1e+21, "900 K": 1e+21}, "seebeck_coefficient_at_that_power_factor_microvolt_per_K": {"300 K": 207, "600 K": 268, "900 K": 299}, "gap_of_these_bands_eV": 3.34}, "structure": {"cell": {"a": 3.124, "b": 10.351, "c": 7.534}, "sites": [["Ca", "4c", 0, 0.2571, 0.25], ["Sn", "4a", 0, 0, 0], ["O", "4c", 0, 0.9218, 0.25], ["O", "8f", 0, 0.3699, 0.5558]], "relaxed_in": "r²SCAN", "starting_structure": "a calculated one from the Open Quantum Materials Database"}, "ground_state": {"method": "r²SCAN", "program": "dft", "energy_above_hull_meV_per_atom": 33, "magnetic_order": "none"}, "notes_on_the_results": {"notes": ["The bands have a gap of 3.34 eV, against a gap of 3.33 eV without spin–orbit coupling.", "Within 0.3 eV of their top, the valence bands have maxima at Γ (one valley), at a point near k = (0.31, 0.01, 0.5) (2 valleys, 0.04 eV lower), at a point near k = (0.13, 0.2, 0) (4 valleys, 0.22 eV lower), at Γ (one valley, 0.23 eV lower) and further off at other points. Here k is in the reciprocal axes of the conventional cell. Valleys with a barrier of under 15 meV between them count as one.", "The highest power factor is sought among the dopings of 10¹⁷ to 10²¹ per cm³ that give the coefficient the carriers' own sign, and leave the Fermi level within 0.5 eV of the gap. At 300, 600 and 900 K it is still rising at one of those limits.", "The remaining notes are on the crystal's structure and ground state.", "The crystal lies 33 meV per atom above another structure of this formula, a measured one (COD 9015404) in space group Pnma."]}, "run_times": {"this_property": ["r²SCAN+SOC single point with band energies, 3 runs (10 atoms, 96 k-points): from 7 s (bands at 29 k-points) to 29 s (bands at 178 k-points) on 16 vCPUs, summing to 51 s.", "BoltzTraP2, band interpolation and Boltzmann transport (10 atoms, 12 bands, 247 irreducible k-points): 7 s on 4 vCPUs (AMD EPYC).", "BoltzTraP2, band interpolation and search for valleys (10 atoms, 12 bands, 247 irreducible k-points): 4 s on 4 vCPUs (AMD EPYC).", "Together these used 14 vCPU-minutes."]}}